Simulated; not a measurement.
{"formula": "Rb2SiCl6", "space_group": "Fm-3m", "property": "orbital make-up of the electronic states", "method": {"name": "r²SCAN+rVV10, with Löwdin's projections of the states", "program": "our DFT code", "known_error": "In our tests on 61 crystals, our DFT code and VASP agreed within 0.05 eV on a centre and 1 point on a share nine times in ten, but another choice of orbitals often changes a share by 10 to 60% of itself, and typically moves a centre by 0.1 eV, or by 0.3 for an early metal's d and 0.7 for a metal's p."}, "notes": ["Our DFT code projects the states on free atoms' orbitals, made orthogonal by Löwdin's method, and our own script averages over energy, so counts and shares are approximate.", "A shell's centre is the mean energy of the middle 80% of its filled states, over all its element's atoms, and its marks are the means around their 10% and 90% points. Its count includes its share of the bonds, so a formally empty shell has one too.", "Energies are from the valence-band top, and states are counted down to −17 eV. A shell may have gaps between its marks, so its centre is a mean and needn't be a level. Weight in a distant band can pull a mark far out, and the centre too.", "The shares of the highest filled and the lowest empty state are means over any states that are degenerate with them. Those within 0.3 eV can differ, since a flatter band nearby can outweigh that state.", "These states are calculated without spin–orbit coupling, which would split Rb 4p.", "The remaining notes are on the crystal's structure and ground state.", "The gap of a halide in r²SCAN+rVV10 is typically 25 to 35% too narrow, by our tests."], "caution": "Some of these results are doubtful; see the notes after them.", "values": {"filled_shells": {"Rb 4p": {"electrons_per_atom": 6.0, "centre_eV": -8.54, "lower_mark_eV": -8.6, "upper_mark_eV": -8.5}, "Si 3p": {"electrons_per_atom": 2.0, "centre_eV": null, "lower_mark_eV": null, "upper_mark_eV": -3.8}, "Cl 3p": {"electrons_per_atom": 5.5, "centre_eV": -1.68, "lower_mark_eV": -4.2, "upper_mark_eV": -0.4}}, "shares_within_0.3_eV_of_the_valence_band_top_percent": {"Cl 3p": 99}, "shares_within_0.3_eV_of_the_conduction_band_bottom_percent": {"Cl 3p": 40, "the rest": 59}, "shares_of_the_highest_filled_state_percent": {"Cl 3p": 100}, "shares_of_the_lowest_empty_state_percent": {"Cl 3p": 39, "the rest": 61}}, "structure": {"cell": {"a": 9.732}, "sites": [["Rb", "8c", 0.25, 0.25, 0.25], ["Si", "4a", 0, 0, 0], ["Cl", "24e", 0.2287, 0, 0]], "relaxed_in": "r²SCAN+rVV10", "starting_structure": "a calculated one, made by putting other elements into a structure from the Materials Project or the Crystallography Open Database and relaxing it with the learned potential PET-OMat"}, "ground_state": {"method": "r²SCAN+rVV10", "program": "our DFT code", "energy_above_hull_meV_per_atom": 0, "magnetic_order": "none"}, "notes_on_the_results": {"notes": ["Part of Si 3p lies far down, among the s bands, which pull its lower mark down to −14.3 eV, and can pull its centre too, which comes out at −7.92 eV, so neither is given as a value.", "The highest energy at which Rb 4p holds most of the states is −8.46 eV, and the next band begins 1.35 eV above that.", "The rest of the states lies in shells that aren't named, such as most elements' outer s, or in no orbital, as between the atoms. At the conduction-band bottom it is so large that the named shells are a poor description. Most metals' empty p shells aren't projected on, so their neighbours' counts and shares take in part of that weight."]}, "run_times": {"this_property": ["Our DFT code, r²SCAN+rVV10 single point with density of states (9 atoms, 5×5×5 k-mesh, 10×10×10 k-mesh for the density of states): 5 s on 16 vCPUs (AMD EPYC)."]}}